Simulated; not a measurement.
{"formula": "Mg4Te3S", "space_group": "Pmn2_1", "property": "point defect", "of": {"defect": "I on Te's site", "site": ["Te", "2a", 0, 0.1581, 0.6114]}, "method": {"name": "r²SCAN+rVV10 supercell at one k-point, searched from several starting structures in PBEsol, corrected for its size, and set against HSE06's band edges", "program": "VASP 6.6.1, with our DFT code for the band edges and the permittivity, and pydefect 0.10.1 for the correction", "known_error": "Twenty donors' levels were 0.15 eV from measured ones on average, but the seven deeper than 0.1 eV were 0.4 off and the worst 1.4; formation energies were 0.5 eV off for Schottky and Frenkel pairs, nearly all in halides, and a like calculation of neutral oxygen vacancies was 0.8 eV off."}, "notes": ["Charges from +1 to −1 were calculated, in a supercell of 48 atoms whose images lie 10.5 Å apart. There, at one mean-value k-point, away from Γ, VASP relaxed twelve defect structures with PBEsol, and then, with r²SCAN+rVV10, the best at each charge that the defect held. A relaxation stops, often at its first step in the second functional, once it is predicted to gain under 4 meV more in the first or 8 meV in the second, and that gain is counted. One that runs out of steps may have up to 50 meV left. The size correction (after Kumagai and Oba) uses a static permittivity of 7.1 to 7.6 by axis. Of two sites it is on the one that is lowest at a charge of +1, by 0.02 eV in PBEsol. Its other charges were started only there, and on another site its levels may differ.", "The remaining notes are on the crystal's structure and ground state.", "The gap in r²SCAN+rVV10 is typically 20 to 30% too narrow, by our tests.", "With spin–orbit coupling a gap in r²SCAN+rVV10 is usually too narrow, so it needn't be nearer the real one than the gap without."], "caution": "Some of these results are doubtful; see the notes after them.", "structure": {"cell": {"a": 8.837, "b": 7.648, "c": 7.172}, "sites": [["Mg", "2a", 0, 0.1335, 0], ["Mg", "2a", 0, 0.8259, 0.4546], ["Mg", "4b", 0.2308, 0.6783, 0.0009], ["Te", "2a", 0, 0.1581, 0.6114], ["Te", "4b", 0.2481, 0.3301, 0.1127], ["S", "2a", 0, 0.8285, 0.1112]], "relaxed_in": "r²SCAN+rVV10", "starting_structure": "a calculated one from the Alexandria database"}, "values": {"host_band_gap_eV": 3.34, "stable_charges": [1, 0], "further_charges_may_be_stable": true, "transition_levels": [{"charges": "+1/0", "above_valence_band_eV": null, "below_conduction_band_eV": null}], "formation_energy_with_fermi_level_at_valence_band_top_eV": {"+1": -1.67, "0": null}, "formation_energy_with_fermi_level_in_mid_gap_eV": 0.0, "growth_for_these_energies": {"favours_the_defect": "most", "chemical_potentials_from_elements_at_0_K_eV": {"I": -1.83, "Te": -2.06}, "in_equilibrium_with": ["the phases into which the crystal would decompose, in its place", "elemental Mg", "solid MgTe from the Materials Project", "solid MgI₂ from the Materials Project"]}}, "ground_state": {"method": "r²SCAN+rVV10", "program": "our DFT code", "energy_above_hull_meV_per_atom": 28, "magnetic_order": "none"}, "notes_on_the_results": {"notes": ["Aligned by the mean electrostatic potential, HSE06's valence-band top lies 0.30 eV below r²SCAN+rVV10's, and its conduction-band bottom 0.01 eV below r²SCAN+rVV10's, whose gap is 3.05 eV with the supercell's settings. These values leave out spin–orbit coupling, which narrows the ground state's gap by 0.18 eV. Unless it is said below, a deep level stays put while those edges move, so its depth changes by that edge's shift.", "The level (+1/0) isn't settled: at a charge of 0, the search for a trapped electron found only one that has at most a quarter of its orbital on any one atom, and whose depth this method can't give. Whatever that state's energy, the charges +1 and −1 cross 3.29 eV above the valence-band top and 0.05 eV below the conduction-band bottom, so the donor level is at least that deep.", "At a charge of +1, it has 4 Mg at 2.97 to 3.02 Å, where Te had 4 Mg at 2.79 Å. At a charge of −1, it has 4 Mg at 2.83 to 3.17 Å, where Te had 4 Mg at 2.79 Å, and lies 0.7 Å off the site, and one Mg atom has moved 1.0 Å off its site.", "These energies put the crystal 28 meV per atom above its competing phases of other formulas, which is within the functional's error, so it is taken as level with them, which narrows the chemical potentials' range or fixes them.", "At a charge of −1 the extra electrons spread widely from each of the search's usual starting structures that settled in PBEsol, whose conduction band lies too low. So four distorted starting structures were relaxed again at a k-point where that band lies 0.40 eV higher. The lowest structure that kept those electrons localised was relaxed in r²SCAN+rVV10 at the usual k-point, and kept them there too.", "These further numbers aren't settled. A state at a charge of 0 isn't counted, since a carrier might trap itself more deeply. If it is counted, then by r²SCAN+rVV10's own states, at +1, 0 and −1, (+1/0) lies 0.00 eV inside the conduction band. At a charge of 0 the search for a trapped electron found one that is bound by 0.22 eV, but only 22% of it lies on its leading atom. The distortion that traps the electron costs 0.51 eV, so that its light would peak at 2.60 eV.", "Whether a charge more negative than 0 is stable isn't known, since that turns on an energy that this method can't give.", "These numbers aren't settled, and are only for information. With the Fermi level at the valence-band top, the formation energy came out at 1.61 eV or less at a charge of 0 and 4.92 eV at −1. A bound isn't a run's energy, but that of the next charge with a weakly bound carrier added.", "I₂ is taken as no richer than at 1000 K and 1 bar, and all else is at 0 K. With the Fermi level less than 1.67 eV above the valence-band top its energy is below zero, so it would form until it had pushed the Fermi level back.", "Only the nearest neighbours are listed, so longer bonds may be left out. HSE06 often makes so wide a gap too narrow, by a few tenths of an eV or, in the widest, by over 2 eV, so levels may lie further from one edge or both than is given, and one just inside the true gap may be missed. The edges' error also passes into the formation energies of charged states, and of those with a shallow or localised carrier.", "The remaining notes are on the crystal's structure and ground state.", "Learned potentials relaxed some other structures of this formula and put them higher, and DFT didn't calculate them, so one may still be lower."]}, "run_times": {"this_property": ["Our DFT code, r²SCAN single point, 2 runs (16 atoms): 15 s (24 k-points) and 38 s (96 k-points) on 4 vCPUs (AMD EPYC).", "Our DFT code, r²SCAN single point with band energies (16 atoms, 24 k-points, bands at 57 k-points): 16 s on 16 vCPUs (AMD EPYC).", "Our DFT code, r²SCAN single point with band energies, 2 runs (16 atoms): 25 s (24 k-points, bands at 11 k-points) and 28 s (54 k-points, bands at 4 k-points) on 4 vCPUs (AMD EPYC).", "Our DFT code, HSE06 single point with band energies (16 atoms, 3×3×3 k-mesh, bands at 3 k-points): 2.4 min on 16 vCPUs (AMD EPYC).", "Our DFT code, r²SCAN DFPT Γ-point phonons, permittivity and Born charges with their ground state (16 atoms, 24 k-points, further k-points of its own for the field's response): 1.7 min on 16 vCPUs (AMD EPYC).", "pydefect, finite-size charge corrections, 15 runs: 2 to 4 s each on 4 vCPUs (AMD EPYC), summing to 38 s.", "Its runs, timed or not, include those on the perfect crystal, and any on an element, but not those behind its hull of competing phases."]}}